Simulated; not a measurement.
{"formula": "NH4MgPO4·6H2O", "space_group": "Pmn2_1", "property": "point defect", "of": {"defect": "Al on Mg's site"}, "method": {"name": "r²SCAN+rVV10 supercell at one k-point, searched from several starting structures in PBEsol, corrected for its size, and set against HSE06's band edges", "program": "VASP 6.6.1, with our DFT code for the band edges and the permittivity, and pydefect 0.10.1 for the correction"}, "notes": ["Charges from +1 to −1 were calculated, in a supercell of 116 atoms whose images lie 9.2 Å apart. There, at one mean-value k-point, away from Γ, VASP relaxed ten defect structures with PBEsol, and then, with r²SCAN+rVV10, the best at each charge that the defect held. A relaxation stops, often at its first step in the second functional, once it is predicted to gain under 4 meV more in the first or 8 meV in the second, and that gain is counted. One that runs out of steps may have up to 50 meV left. The size correction (after Kumagai and Oba) uses a static permittivity of 5.4 to 6.9 by axis.", "Only the nearest neighbours are listed, so longer bonds may be left out.", "The remaining notes are on the crystal's structure and ground state.", "In a crystal of molecules, the gap in r²SCAN+rVV10 was typically 35 to 45% narrower than by G₀W₀ in our tests."], "caution": "Some of these results are doubtful; see the notes after them.", "structure": {"cell": {"a": 6.902, "b": 6.049, "c": 11.128}, "sites": [["N", "2a", 0, 0.1217, 0.0003], ["H", "2a", 0, 0.1449, 0.0915], ["H", "2a", 0, 0.2709, 0.9529], ["H", "2a", 0, 0.678, 0.3959], ["H", "2a", 0, 0.7769, 0.5278], ["H", "4b", 0.1205, 0.0275, 0.9803], ["H", "4b", 0.1169, 0.5084, 0.2412], ["H", "4b", 0.1808, 0.877, 0.7166], ["H", "4b", 0.1798, 0.6673, 0.9331], ["H", "4b", 0.202, 0.2953, 0.5544], ["H", "4b", 0.2512, 0.1245, 0.7298], ["Mg", "2a", 0, 0.1289, 0.3613], ["P", "2a", 0, 0.499, 0.733], ["O", "2a", 0, 0.4469, 0.2819], ["O", "2a", 0, 0.5198, 0.8714], ["O", "2a", 0, 0.7314, 0.6752], ["O", "2a", 0, 0.8163, 0.4412], ["O", "4b", 0.1839, 0.3755, 0.6918], ["O", "4b", 0.2062, 0.0304, 0.2411], ["O", "4b", 0.2224, 0.235, 0.4718]], "relaxed_in": "r²SCAN+rVV10", "starting_structure": "a measured one from the Crystallography Open Database"}, "values": {"stable_charges": null, "transition_levels": null, "formation_energy_with_fermi_level_at_valence_band_top_eV": null, "formation_energy_with_fermi_level_in_mid_gap_eV": null}, "ground_state": {"method": "r²SCAN+rVV10", "program": "our DFT code", "energy_above_hull_meV_per_atom": 0, "magnetic_order": "none"}, "notes_on_the_results": {"notes": ["The band edges are HSE06's, by our DFT code, 6.7 eV apart. Aligned by the mean electrostatic potential, HSE06's valence-band top lies 0.79 eV below r²SCAN+rVV10's, and its conduction-band bottom 0.51 eV above r²SCAN+rVV10's, whose gap is 5.42 eV with the supercell's settings. Unless it is said below, a deep level stays put while those edges move, so its depth changes by that edge's shift.", "The defect's levels aren't settled, since at a charge of −1 a run didn't finish or didn't settle.", "The study goes on without counting those runs of the defect, so none of the numbers below is settled. That leaves no calculated state at a charge of −1, though one there may be stable. It may lie far lower, so any formation energy below may be far too high, and any charge beyond those that were calculated is a guess. As the Fermi level rises through the gap, the defect's charge goes from +1 to 0. (+1/0) is shallow: no deeper state of its electron was found, and a hydrogen-like model with a calculated band mass of 0.51 free-electron masses binds it by roughly 0.19 eV.", "At a charge of +1, it has 6 O at 1.90 to 1.93 Å, where Mg had 6 O at 2.04 to 2.12 Å.", "Formation energy, not settled: 0.68 eV with the Fermi level in mid-gap (−2.67 eV at the valence-band top and 3.85 eV at the conduction-band bottom), with chemical potentials, counted from the elements at 0 K, of −5.15 eV for Al and −4.44 eV for Mg, in equilibrium with N₂ gas at 1000 K and 1 bar, solid H₂O from the Materials Project, solid AlPO₄·2H₂O and solid MgHPO₄·3H₂O from the Materials Project. By these energies the crystal can't form from H₂, N₂ and O₂ at 1000 K and 1 bar (−0.71 eV for H, −1.03 eV for N and −1.10 eV for O), so the growth that needs the least of those gases is taken, whether or not it is the best. Where the energy is below zero, the defect would form until it had moved the Fermi level.", "At a charge of −1 at least one starting structure didn't settle, or rearranged the whole cell, and is left out. At a charge of −1 the extra electrons spread widely from each of the search's usual starting structures that settled in PBEsol, whose conduction band lies too low. So four distorted starting structures were relaxed again at a k-point where that band lies 0.97 eV higher. None gave a settled structure with those electrons localised in the gap. A DX centre isn't ruled out."], "on_the_method": {"known_error": "Twenty donors' levels were 0.15 eV from measured ones on average, but the seven deeper than 0.1 eV were 0.4 off and the worst 1.4; formation energies were 0.5 eV off for Schottky and Frenkel pairs, nearly all in halides, and a like calculation of neutral oxygen vacancies was 0.8 eV off."}}, "run_times": {"this_property": ["Our DFT code, r²SCAN single point (58 atoms, 24 k-points): 25 s on 4 vCPUs (AMD EPYC).", "Our DFT code, r²SCAN single point (58 atoms, 90 k-points): 10 s on 16 vCPUs (AMD EPYC).", "Our DFT code, r²SCAN single point with band energies, 3 runs (58 atoms): from 16 s (24 k-points, bands at 58 k-points) to 25 s (75 k-points, bands at 4 k-points) on 16 vCPUs, summing to 64 s.", "Our DFT code, HSE06 single point with band energies (58 atoms, 18 k-points, bands at 1 k-point): 94 s on 16 vCPUs (AMD EPYC).", "Our DFT code, r²SCAN DFPT Γ-point phonons, permittivity and Born charges with their ground state (58 atoms, 24 k-points, further k-points of its own for the field's response): 4.7 min on 16 vCPUs (Intel Xeon).", "pydefect, finite-size charge corrections, 10 runs: 2 to 3 s each on 4 vCPUs (AMD EPYC), summing to 23 s.", "Its runs, timed or not, include those on the perfect crystal, and any on an element, but not those behind its hull of competing phases."]}}